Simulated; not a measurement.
{"formula": "ZnSnWO6", "space_group": "P-31c", "property": "effective masses", "method": {"name": "r²SCAN without spin–orbit coupling or phonons, as the bare bands' conductivity masses, averaged over each edge's carriers at 300 K", "program": "The DFT code and BoltzTraP2 26.3.1", "known_error": "In our tests against HSE06 with spin–orbit coupling, r²SCAN's mean masses were 8% off for the electrons of 12 semiconductors and 13% off for the holes of nine, which were mostly too light."}, "notes": ["A carrier's mass is the harmonic mean over directions.", "The distance to the next band is the least at one k-point, among the states within 0.1 eV of the edge.", "Spin–orbit coupling on its heavy atoms can change the masses markedly.", "Coordinates of k are in the reciprocal axes of the conventional cell.", "The remaining notes are on the crystal's structure and ground state.", "The gap in r²SCAN is typically 20 to 30% too narrow, by our tests."], "caution": "Some of these results are doubtful; see the notes after them.", "values": {"electron_mass_mₑ": 1.4, "electron_masses_by_direction_mₑ": {"in the ab plane": 1.8, "along c": 1.0}, "electron_density_of_states_mass_mₑ": 2.3, "effective_density_of_conduction_states_at_300_K_per_cm3": 9e+19, "conduction_bottom_at": "near k = (0.35, 0.31, 0.17)", "distance_to_the_next_conduction_band_eV": 0.3, "hole_mass_mₑ": 3.0, "hole_masses_by_direction_mₑ": {"in the ab plane": 2.9, "along c": 3.2}, "hole_density_of_states_mass_mₑ": 12, "effective_density_of_valence_states_at_300_K_per_cm3": 1.1e+21, "valence_top_at": "Γ", "distance_to_the_next_valence_band_eV": 0.0}, "structure": {"cell": {"a": 5.073, "c": 9.018}, "sites": [["Zn", "2c", "1/3", "2/3", 0.25], ["Sn", "2b", 0, 0, 0], ["W", "2d", "2/3", "1/3", 0.25], ["O", "12i", 0.0272, 0.3499, 0.6298]], "relaxed_in": "r²SCAN", "starting_structure": "a calculated one from the Alexandria database"}, "ground_state": {"method": "r²SCAN", "program": "dft", "energy_above_hull_meV_per_atom": 110, "magnetic_order": "none"}, "notes_on_the_results": {"notes": ["Two bands meet at the valence top, to within 5 meV.", "HSE06 puts the valence top at M, so the holes' masses may differ from these."]}, "run_times": {"this_property": ["r²SCAN single point with band energies, 2 runs (18 atoms, 48 k-points): 7 s (bands at 1 k-point) and 11 s (bands at 40 k-points) on 4 vCPUs (Intel Xeon).", "r²SCAN single point with band energies, 4 runs (18 atoms, 48 k-points): from 12 s (bands at 252 k-points) to 19 s (bands at 320 k-points) on 16 vCPUs (AMD EPYC), summing to 65 s.", "BoltzTraP2, band interpolation and Boltzmann transport (18 atoms, 9 bands, 510 irreducible k-points): 10 s on 4 vCPUs (AMD EPYC).", "Together these used 19 vCPU-minutes."]}}